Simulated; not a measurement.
{"formula": "Ba2CoSi2O7", "space_group": "P-42_1m", "property": "infrared spectrum", "method": {"name": "r²SCAN+U (U = 2.3 eV on Co), from the harmonic vibrations at Γ and the Born charges, with those charges from Berry phases, and with the electronic permittivity in HSE06", "program": "dft", "known_error": "In our tests of r²SCAN on 200 measured infrared and Raman lines of 41 crystals, half of the frequencies were within 1.6% and nine in ten within 7%, soft ones worst, but no intensity was compared with a measurement; none of those tests was on a magnet."}, "notes": ["In our tests HSE06's electronic permittivity was 5% below the measured one in MnO, and 7 to 25% below PBEsol+U's in four oxides.", "By symmetry, the optical modes are 10A1 + 7B1, seen in Raman spectra alone; 10B2 + 18E, seen in both Raman and infrared spectra; and 6A2, seen in neither.", "The lines are at their harmonic, transverse frequencies. Stability away from Γ wasn't calculated. Intensities are areas, averaged over directions and for a mole of the formula as it's written. A relative one has the largest as 100, and is null where symmetry forbids the line. Brackets give the direction of the field that is absorbed. Only the main shares of the kinetic energy are given. A line with no motion named may still stretch bonds.", "The remaining notes are on the crystal's structure and ground state.", "In our tests on oxides, the gap in r²SCAN with a U missed measured ones by 0.5 eV on average, and was about as often too wide as too narrow.", "r²SCAN+U can choose the wrong magnetic order, or give one to a crystal that really has none."], "caution": "Some of these results are doubtful; see the notes after them.", "values": {"infrared_active_lines": 28, "strongest_line_cm-1": 878, "its_intensity_km_per_mol": 1655, "total_intensity_km_per_mol": 7500, "highest_polar_longitudinal_frequency_cm-1": 1050, "lines": [{"frequency_cm-1": 59, "symmetry": "B1", "relative_intensity": null, "raman_active": true, "kinetic_energy": "Ba 93%"}, {"frequency_cm-1": 79, "symmetry": "E (⊥ c)", "relative_intensity": 0, "raman_active": true, "kinetic_energy": "Ba 74%, O 17%"}, {"frequency_cm-1": 92, "symmetry": "A1", "relative_intensity": null, "raman_active": true, "kinetic_energy": "Ba 98%"}, {"frequency_cm-1": 102, "symmetry": "A2", "relative_intensity": null, "raman_active": false, "kinetic_energy": "Ba 96%"}, {"frequency_cm-1": 104, "symmetry": "E (⊥ c)", "relative_intensity": 1, "raman_active": true, "kinetic_energy": "Ba 84%"}, {"frequency_cm-1": 115, "symmetry": "A1", "relative_intensity": null, "raman_active": true, "kinetic_energy": "Ba 92%"}, {"frequency_cm-1": 117, "symmetry": "E (⊥ c)", "relative_intensity": 7, "raman_active": true, "kinetic_energy": "Ba 32%, O 31%, Co 29%"}, {"frequency_cm-1": 131, "symmetry": "B1", "relative_intensity": null, "raman_active": true, "kinetic_energy": "Co 79%, O 20%"}, {"frequency_cm-1": 134, "symmetry": "E (⊥ c)", "relative_intensity": 2, "raman_active": true, "kinetic_energy": "O 31%, Ba 30%, Co 29%"}, {"frequency_cm-1": 139, "symmetry": "B2 (∥ c)", "relative_intensity": 6, "raman_active": true, "kinetic_energy": "Ba 56%, Co 30%"}, {"frequency_cm-1": 144, "symmetry": "A2", "relative_intensity": null, "raman_active": false, "kinetic_energy": "O 79%, Si 18%", "motion": "turns Si₂O₇ groups"}, {"frequency_cm-1": 146, "symmetry": "B1", "relative_intensity": null, "raman_active": true, "kinetic_energy": "O 74%, Si 18%", "motion": "turns Si₂O₇ groups"}, {"frequency_cm-1": 158, "symmetry": "B2 (∥ c)", "relative_intensity": 1, "raman_active": true, "kinetic_energy": "Ba 72%, Co 23%"}, {"frequency_cm-1": 180, "symmetry": "E (⊥ c)", "relative_intensity": 20, "raman_active": true, "kinetic_energy": "O 69%"}, {"frequency_cm-1": 189, "symmetry": "E (⊥ c)", "relative_intensity": 4, "raman_active": true, "kinetic_energy": "O 70%, Si 17%"}, {"frequency_cm-1": 191, "symmetry": "A1", "relative_intensity": null, "raman_active": true, "kinetic_energy": "O 65%, Si 34%", "motion": "shifts Si₂O₇ groups"}, {"frequency_cm-1": 195, "symmetry": "E (⊥ c)", "relative_intensity": 1, "raman_active": true, "kinetic_energy": "O 68%, Si 17%"}, {"frequency_cm-1": 208, "symmetry": "B2 (∥ c)", "relative_intensity": 19, "raman_active": true, "kinetic_energy": "O 38%, Co 26%, Si 22%", "motion": "shifts Si₂O₇ groups"}, {"frequency_cm-1": 228, "symmetry": "A1", "relative_intensity": null, "raman_active": true, "kinetic_energy": "O 85%", "motion": "bends Si₂O₇ groups"}, {"frequency_cm-1": 241, "symmetry": "A2", "relative_intensity": null, "raman_active": false, "kinetic_energy": "O 100%", "motion": "bends Si₂O₇ groups"}, {"frequency_cm-1": 255, "symmetry": "E (⊥ c)", "relative_intensity": 12, "raman_active": true, "kinetic_energy": "Co 55%, O 34%"}, {"frequency_cm-1": 259, "symmetry": "B2 (∥ c)", "relative_intensity": 0, "raman_active": true, "kinetic_energy": "O 90%", "motion": "bends Si₂O₇ groups"}, {"frequency_cm-1": 262, "symmetry": "B1", "relative_intensity": null, "raman_active": true, "kinetic_energy": "O 97%", "motion": "bends Si₂O₇ groups"}, {"frequency_cm-1": 291, "symmetry": "A1", "relative_intensity": null, "raman_active": true, "kinetic_energy": "O 93%", "motion": "bends Si₂O₇ groups"}, {"frequency_cm-1": 312, "symmetry": "E (⊥ c)", "relative_intensity": 9, "raman_active": true, "kinetic_energy": "O 82%", "motion": "bends Si₂O₇ groups"}, {"frequency_cm-1": 321, "symmetry": "E (⊥ c)", "relative_intensity": 3, "raman_active": true, "kinetic_energy": "O 82%", "motion": "bends Si₂O₇ groups"}, {"frequency_cm-1": 344, "symmetry": "B2 (∥ c)", "relative_intensity": 0, "raman_active": true, "kinetic_energy": "O 82%, Si 16%", "motion": "bends Si₂O₇ groups"}, {"frequency_cm-1": 400, "symmetry": "B1", "relative_intensity": null, "raman_active": true, "kinetic_energy": "O 84%", "motion": "bends Si₂O₇ groups"}, {"frequency_cm-1": 415, "symmetry": "E (⊥ c)", "relative_intensity": 35, "raman_active": true, "kinetic_energy": "O 90%", "motion": "bends Si₂O₇ groups"}, {"frequency_cm-1": 428, "symmetry": "A2", "relative_intensity": null, "raman_active": false, "kinetic_energy": "O 63%, Si 37%", "motion": "bends Si₂O₇ groups"}, {"frequency_cm-1": 437, "symmetry": "B1", "relative_intensity": null, "raman_active": true, "kinetic_energy": "O 63%, Si 36%", "motion": "bends Si₂O₇ groups"}, {"frequency_cm-1": 450, "symmetry": "A2", "relative_intensity": null, "raman_active": false, "kinetic_energy": "O 96%", "motion": "bends Si₂O₇ groups"}, {"frequency_cm-1": 453, "symmetry": "B2 (∥ c)", "relative_intensity": 3, "raman_active": true, "kinetic_energy": "O 96%", "motion": "bends Si₂O₇ groups"}, {"frequency_cm-1": 455, "symmetry": "A1", "relative_intensity": null, "raman_active": true, "kinetic_energy": "O 99%", "motion": "bends Si₂O₇ groups"}, {"frequency_cm-1": 461, "symmetry": "E (⊥ c)", "relative_intensity": 36, "raman_active": true, "kinetic_energy": "O 60%, Si 37%", "motion": "bends Si₂O₇ groups"}, {"frequency_cm-1": 517, "symmetry": "E (⊥ c)", "relative_intensity": 0, "raman_active": true, "kinetic_energy": "O 76%, Si 21%", "motion": "bends Si₂O₇ groups"}, {"frequency_cm-1": 545, "symmetry": "E (⊥ c)", "relative_intensity": 0, "raman_active": true, "kinetic_energy": "O 77%, Si 17%", "motion": "bends Si₂O₇ groups"}, {"frequency_cm-1": 568, "symmetry": "B2 (∥ c)", "relative_intensity": 20, "raman_active": true, "kinetic_energy": "O 79%, Si 18%", "motion": "bends Si₂O₇ groups"}, {"frequency_cm-1": 572, "symmetry": "A1", "relative_intensity": null, "raman_active": true, "kinetic_energy": "O 70%, Si 30%", "motion": "bends Si₂O₇ groups"}, {"frequency_cm-1": 629, "symmetry": "A1", "relative_intensity": null, "raman_active": true, "kinetic_energy": "Si 54%, O 46%", "motion": "stretches Si–O symmetrically"}, {"frequency_cm-1": 645, "symmetry": "B2 (∥ c)", "relative_intensity": 2, "raman_active": true, "kinetic_energy": "Si 54%, O 46%", "motion": "stretches Si–O symmetrically"}, {"frequency_cm-1": 812, "symmetry": "E (⊥ c)", "relative_intensity": 47, "raman_active": true, "kinetic_energy": "O 85%", "motion": "stretches Si–O"}, {"frequency_cm-1": 876, "symmetry": "B1", "relative_intensity": null, "raman_active": true, "kinetic_energy": "O 58%, Si 42%", "motion": "stretches Si–O antisymmetrically"}, {"frequency_cm-1": 878, "symmetry": "E (⊥ c)", "relative_intensity": 100, "raman_active": true, "kinetic_energy": "O 55%, Si 45%", "motion": "stretches Si–O antisymmetrically"}, {"frequency_cm-1": 885, "symmetry": "B2 (∥ c)", "relative_intensity": 2, "raman_active": true, "kinetic_energy": "O 76%, Si 23%", "motion": "stretches Si–O symmetrically"}, {"frequency_cm-1": 888, "symmetry": "A1", "relative_intensity": null, "raman_active": true, "kinetic_energy": "O 79%, Si 21%", "motion": "stretches Si–O symmetrically"}, {"frequency_cm-1": 954, "symmetry": "A2", "relative_intensity": null, "raman_active": false, "kinetic_energy": "O 59%, Si 41%", "motion": "stretches Si–O antisymmetrically"}, {"frequency_cm-1": 958, "symmetry": "E (⊥ c)", "relative_intensity": 17, "raman_active": true, "kinetic_energy": "O 66%, Si 34%", "motion": "stretches Si–O antisymmetrically"}, {"frequency_cm-1": 974, "symmetry": "B2 (∥ c)", "relative_intensity": 88, "raman_active": true, "kinetic_energy": "O 52%, Si 48%", "motion": "stretches Si–O antisymmetrically"}, {"frequency_cm-1": 983, "symmetry": "A1", "relative_intensity": null, "raman_active": true, "kinetic_energy": "O 54%, Si 46%", "motion": "stretches Si–O antisymmetrically"}, {"frequency_cm-1": 986, "symmetry": "E (⊥ c)", "relative_intensity": 15, "raman_active": true, "kinetic_energy": "O 76%, Si 24%", "motion": "stretches Si–O antisymmetrically"}]}, "structure": {"cell": {"a": 8.239, "c": 5.415}, "sites": [["Ba", "4e", 0.1653, 0.6653, 0.4907], ["Co", "2a", 0, 0, 0], ["Si", "4e", 0.3636, 0.8636, 0.0419], ["O", "2c", 0, 0.5, 0.8632], ["O", "4e", 0.3602, 0.8602, 0.7459], ["O", "8f", 0.078, 0.1962, 0.8222]], "relaxed_in": "r²SCAN+U (U = 2.3 eV on Co)", "starting_structure": "a measured one from the Crystallography Open Database"}, "ground_state": {"method": "r²SCAN+U", "program": "dft", "energy_above_hull_meV_per_atom": 0, "magnetic_order": "antiferromagnetic"}, "notes_on_the_results": {"notes": ["The second strongest line, at 974 cm⁻¹, is 88% as strong as the strongest, so a small error could make them change places.", "The Born charges, as means over directions and each element's atoms, are 2.65 for Ba, 2.14 for Co, 3.03 for Si and −1.93 for O."]}, "run_times": {"this_property": ["r²SCAN+U finite-difference Γ-point phonons with their ground state (24 atoms, 24 k-points, spin-polarised): 25 min on 16 vCPUs (AMD EPYC).", "r²SCAN+U single point with Berry-phase polarisation (24 atoms, 45 k-points, spin-polarised): 2.2 min on 4 vCPUs (AMD EPYC).", "r²SCAN+U single point with Berry-phase polarisation, 23 runs (24 atoms, 45 k-points, spin-polarised): 64 s to 2.2 min each on 16 vCPUs, summing to 41 min.", "HSE06 single point (24 atoms, 8 k-points, spin-polarised): 2.0 min on 16 vCPUs (AMD EPYC).", "HSE06 DFPT permittivity and Born charges with their ground state (24 atoms, 8 k-points, spin-polarised): 8.3 min on 32 vCPUs (AMD EPYC).", "Together these used 23 vCPU-hours."]}}